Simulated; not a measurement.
{"case": "Al in place of Ge or Si at the interface of Si₀.₅Ge₀.₅ on Si(110)", "method": "The results below are calculated by density functional theory, and not measured. Each follows the name of its functional. The learned potential PET-MAD relaxed 232 starting structures. From its lowest and displacements of the best, r²SCAN in our DFT code (PAW, 500 eV, Gaussian smearing of 0.1 eV) relaxed 25 to 0.02 eV/Å on a shifted 3×3 k-mesh, and gave the listed sites' values on 7×7. The cell keeps the clean superlattice's size. HSE06, also in our DFT code, ran on the whole cell at r²SCAN's structures. Its value is its difference from r²SCAN on 2×2, added to r²SCAN's. Taking that on 2×2 with another shift instead moves the energies and shifts that are given by up to 0.02 eV. Band edges are the bulk crystal's in the same functional, placed in the cell by the potential at its atoms. For the lower density, only each region's lowest site, and any undistorted rival of a distorted one, were relaxed again by r²SCAN in a wider cell, with spin where they had it and values on 3×4. The meshes leave a change of under about 0.03 eV between the densities unresolved. A site has spin only where a moment is given. Nothing has spin–orbit coupling.", "check_against_measurements": "Eight partition energies, of B, P and As between Si or Ge and SiGe and of Be and Zn at junctions on GaAs and InP, were compared with values worked out from measured concentrations, after scaling to the measured alloy where that differed. r²SCAN had the preferred side right in all eight and missed them by 0.05 eV (root mean square), and HSE06 by 0.07 eV, against 0.12 eV for guessing no preference. Arsenic was tested only against Ge, and the values on Si are means over two ordered alloys, of which that with 25% Ge gave P no preference. No measurement tested the segregation energies to the interface itself, the shifts, the offsets, any interstitial, any other dopant or host, or any other sort of junction.", "numerical_checks": "In 13 cases at such junctions, r²SCAN single points in VASP came within 0.02 eV of our DFT code's for one segregation energy each and any shift, and a finer k-mesh moved those by up to 0.02 eV. A longer search found no lower site for that energy. In eight more, with Li, Na, Cu, Br, Tl, Pb, Sc and Cd, r²SCAN in VASP came within 0.03 eV.", "limits": "This is one ordered interface at 0 K, with one dopant atom in each cell. It has no steps, dislocations, vacancies, clusters or second phases, which can dominate a real sample, and nothing tests whether so much of the dopant would dissolve.", "interface": "Calculated figures here are r²SCAN's, unless another method is named. The cell is a coherent (110) superlattice of 27 Å of Si and 28 Å of Si₀.₅Ge₀.₅, in the diamond structure, at r²SCAN's lattice constant of Si (a = 5.444 Å). The Si₀.₅Ge₀.₅ is compressed by 1.9% in the plane. The Si₀.₅Ge₀.₅ is an ordered stand-in for the random alloy, in which every atom has two Ge and two Si neighbours. The atoms and the period were relaxed in r²SCAN from the ideal lattice's sites. No intermixed or stepped interface was tried, and there are no dislocations.", "definitions": "The segregation energy is that of the cell with Al on the lowest site found at the interface, less that with it on the lowest found in one side's interior, both in place of Ge or Si. It is negative where the dopant prefers the interface, which reaches from about 5.0 Å under the boundary to 3.9 Å over it. The boundary is the height at which Si, below, meets Si₀.₅Ge₀.₅. The energies in sites count from that lowest site at the interface. Every cell is neutral and has one dopant, so in an interior too the dopants form a sheet. Its carriers can pass to the other side, 1 to 2 nm away, so that reference isn't a bulk crystal's at a set Fermi level. The shift is the rise that the dopant gives to the bands of Si₀.₅Ge₀.₅ against those of Si, from the electrostatic potential at each side's deep atoms, followed along its slope to the boundary. Only one of the cell's two interfaces is doped. An offset is the edge of Si₀.₅Ge₀.₅ less that of Si. Al was also tried as an interstitial, with DFT only where the potential put that near the lowest. Sites that replace different atoms are compared at the chemical potentials that the crystals Si and SiGe set.", "warnings": ["The alloy is one ordered arrangement. In r²SCAN two such alloys on Si departed from a steady trend with Ge by about 0.1 eV in the conduction offset and 0.06 eV in donors' energies, so smaller values needn't have a random alloy's sign."], "dopant_density_in_1e14_per_cm2": 1.19, "segregation_energy_eV": {"from the interior of Si": {"r2SCAN": -0.3, "HSE06": -0.32}, "from the interior of Si₀.₅Ge₀.₅": {"r2SCAN": 0.04, "HSE06": 0.04}}, "band_offset_shift_eV": {"r2SCAN": null, "HSE06": null}, "lowest_site_at_the_interface": {"relaxed_in": "r2SCAN", "place": "the second atomic layer of Si₀.₅Ge₀.₅", "sort": "in place of Si", "height_over_the_boundary_A": 2.9, "neighbours": "2 Si at 2.42 Å and 2 Ge at 2.43 Å", "replaces_atom": 121}, "partition_energy_eV": {"inside Si₀.₅Ge₀.₅ less inside Si": {"r2SCAN": -0.34, "HSE06": -0.36}}, "band_offsets_eV": {"r2SCAN": {"clean": {"valence": 0.4, "conduction": -0.02}}, "HSE06": {"clean": {"valence": 0.43, "conduction": -0.05}}}, "at_a_lower_density_in_r2SCAN": {"dopant_density_in_1e14_per_cm2": 0.6, "segregation_energy_eV": {"from the interior of Si": -0.28, "from the interior of Si₀.₅Ge₀.₅": 0.03}, "band_offset_shift_eV": null, "neighbours_at_the_interface": "2 Si at 2.40 to 2.41 Å and 2 Ge at 2.41 to 2.43 Å"}, "sites": [{"relaxed_in": "r2SCAN", "place": "the interior of Si", "sort": "in place of Si", "height_over_the_boundary_A": -14.4, "neighbours": "4 Si at 2.42 to 2.43 Å", "replaces_atom": 49, "counts_as_the_interface": false, "energy_eV": {"r2SCAN": 0.3, "HSE06": 0.32}}, {"relaxed_in": "r2SCAN", "place": "the fifth atomic layer of Si", "sort": "in place of Si", "height_over_the_boundary_A": -8.7, "neighbours": "4 Si at 2.42 to 2.43 Å", "replaces_atom": 73, "counts_as_the_interface": false, "energy_eV": {"r2SCAN": 0.3}}, {"relaxed_in": "r2SCAN", "place": "the third atomic layer of Si", "sort": "in place of Si", "height_over_the_boundary_A": -4.8, "neighbours": "4 Si at 2.42 to 2.43 Å", "replaces_atom": 89, "counts_as_the_interface": true, "energy_eV": {"r2SCAN": 0.27}, "band_offset_shift_eV": {"r2SCAN": null}}, {"relaxed_in": "r2SCAN", "place": "the first atomic layer of Si", "sort": "in place of Si", "height_over_the_boundary_A": -1.0, "neighbours": "3 Si at 2.42 Å and 1 Ge at 2.43 Å", "replaces_atom": 105, "counts_as_the_interface": true, "energy_eV": {"r2SCAN": 0.13}, "band_offset_shift_eV": {"r2SCAN": null}}, {"relaxed_in": "r2SCAN", "place": "the first atomic layer of Si₀.₅Ge₀.₅", "sort": "in place of Ge", "height_over_the_boundary_A": 1.0, "neighbours": "2 Si at 2.41 to 2.42 Å and 2 Ge at 2.43 Å", "replaces_atom": 117, "counts_as_the_interface": true, "energy_eV": {"r2SCAN": 0.05}, "band_offset_shift_eV": {"r2SCAN": null}}, {"relaxed_in": "r2SCAN", "place": "the first atomic layer of Si₀.₅Ge₀.₅", "sort": "in place of Si", "height_over_the_boundary_A": 1.0, "neighbours": "3 Si at 2.42 Å and 1 Ge at 2.44 Å", "replaces_atom": 113, "counts_as_the_interface": true, "energy_eV": {"r2SCAN": 0.1}, "band_offset_shift_eV": {"r2SCAN": null}}, {"relaxed_in": "r2SCAN", "place": "the second atomic layer of Si₀.₅Ge₀.₅", "sort": "in place of Si", "height_over_the_boundary_A": 2.9, "neighbours": "2 Si at 2.42 Å and 2 Ge at 2.43 Å", "replaces_atom": 121, "counts_as_the_interface": true, "energy_eV": {"r2SCAN": 0.0, "HSE06": 0.0}, "band_offset_shift_eV": {"r2SCAN": null, "HSE06": null}}, {"relaxed_in": "r2SCAN", "place": "the second atomic layer of Si₀.₅Ge₀.₅", "sort": "in place of Ge", "height_over_the_boundary_A": 3.0, "neighbours": "2 Si at 2.42 Å and 2 Ge at 2.43 Å", "replaces_atom": 125, "counts_as_the_interface": true, "energy_eV": {"r2SCAN": 0.02, "HSE06": 0.03}, "band_offset_shift_eV": {"r2SCAN": null, "HSE06": null}}, {"relaxed_in": "r2SCAN", "place": "the interior of Si₀.₅Ge₀.₅", "sort": "in place of Ge", "height_over_the_boundary_A": 12.8, "neighbours": "2 Si at 2.41 to 2.42 Å and 2 Ge at 2.42 to 2.43 Å", "replaces_atom": 163, "counts_as_the_interface": false, "energy_eV": {"r2SCAN": -0.02}}, {"relaxed_in": "r2SCAN", "place": "the interior of Si₀.₅Ge₀.₅", "sort": "in place of Si", "height_over_the_boundary_A": 12.9, "neighbours": "2 Si at 2.41 to 2.42 Å and 2 Ge at 2.43 Å", "replaces_atom": 161, "counts_as_the_interface": false, "energy_eV": {"r2SCAN": -0.04, "HSE06": -0.04}}], "change_in_an_electrons_potential_energy": {"about": "In r²SCAN, with the dopant on that lowest site: the median over the other atoms in slices of 4 Å, against the deep atoms of Si.", "height_over_the_boundary_A": [-25, -21, -17, -13, -10, -6, -2, 2, 6, 10, 14, 18, 22, 26], "eV": [-0.08, -0.05, -0.03, 0.0, 0.03, 0.07, 0.1, 0.11, 0.06, -0.04, -0.1, -0.12, -0.12, -0.1]}, "why_null": ["For r²SCAN's shift, HSE06's shift, the lower density's shift and a shift in sites: the doped cell has a partly filled band or bent bands, so that the shift depends on where it's read."], "structures": {"about": "Cartesian positions in Å, both relaxed in r²SCAN. The doped one has the lowest site at the interface, and began from PET-MAD's relaxed structure. Atoms count from 1.", "cell": [[9.4299, 0.0, 0.0], [3.1433, 8.8906, 0.0], [0.0, 0.0, 54.6687]], "boundary_z": 26.69, "clean": ["Si -0.005 0.027 0.717", "Si 6.281 4.472 0.716", "Si 7.075 6.684 0.699", "Si 0.789 2.239 0.699", "Si 7.074 -0.026 0.715", "Si 3.931 4.419 0.716", "Si 3.139 2.206 0.699", "Si 9.425 6.651 0.699", "Si 3.927 7.781 2.624", "Si 7.071 3.336 2.623", "Si 6.283 7.784 2.625", "Si 9.427 3.339 2.625", "Si 6.286 1.110 2.623", "Si 3.143 5.555 2.623", "Si 3.930 1.107 2.626", "Si 10.217 5.553 2.626", "Si 3.141 2.226 4.546", "Si 9.428 6.671 4.546", "Si 7.071 6.665 4.545", "Si 0.784 2.220 4.545", "Si 7.072 0.003 4.551", "Si 3.928 4.448 4.551", "Si -0.001 -0.003 4.551", "Si 6.285 4.442 4.551", "Si 3.927 1.112 6.471", "Si 10.214 5.557 6.471", "Si 6.286 7.778 6.470", "Si 9.429 3.333 6.471", "Si 3.928 7.778 6.476", "Si 7.072 3.333 6.476", "Si 6.284 1.112 6.475", "Si 3.141 5.557 6.475", "Si -0.002 0.000 8.399", "Si 6.285 4.446 8.399", "Si 7.071 6.668 8.397", "Si 0.784 2.223 8.398", "Si 7.070 -0.001 8.399", "Si 3.927 4.445 8.399", "Si 3.141 2.222 8.397", "Si 9.428 6.667 8.398", "Si 3.927 7.779 10.324", "Si 7.070 3.335 10.324", "Si 6.284 7.779 10.323", "Si 9.428 3.334 10.323", "Si 6.285 1.111 10.324", "Si 3.142 5.556 10.324", "Si 3.927 1.111 10.323", "Si 10.214 5.556 10.323", "Si 3.141 2.222 12.249", "Si 9.427 6.668 12.248", "Si 7.070 6.668 12.249", "Si 0.783 2.223 12.249", "Si 7.070 0.000 12.249", "Si 3.926 4.445 12.250", "Si -0.002 0.000 12.249", "Si 6.284 4.445 12.250", "Si 3.927 1.112 14.175", "Si 10.213 5.557 14.175", "Si 6.284 7.780 14.175", "Si 9.428 3.334 14.175", "Si 3.927 7.779 14.174", "Si 7.070 3.334 14.174", "Si 6.285 1.111 14.174", "Si 3.141 5.557 14.175", "Si -0.002 0.000 16.099", "Si 6.284 4.445 16.099", "Si 7.070 6.668 16.100", "Si 0.784 2.223 16.100", "Si 7.071 0.000 16.099", "Si 3.927 4.446 16.100", "Si 3.141 2.223 16.100", "Si 9.428 6.668 16.100", "Si 3.928 7.780 18.024", "Si 7.071 3.335 18.024", "Si 6.285 7.779 18.025", "Si 9.429 3.334 18.026", "Si 6.284 1.112 18.024", "Si 3.141 5.557 18.025", "Si 3.927 1.112 18.025", "Si 10.214 5.557 18.026", "Si 3.142 2.222 19.952", "Si 9.428 6.667 19.952", "Si 7.070 6.670 19.952", "Si 0.784 2.225 19.953", "Si 7.071 -0.001 19.948", "Si 3.928 4.444 19.948", "Si -0.002 0.002 19.948", "Si 6.285 4.447 19.947", "Si 3.931 1.111 21.878", "Si 10.218 5.557 21.878", "Si 6.282 7.781 21.878", "Si 9.425 3.336 21.878", "Si 3.924 7.781 21.872", "Si 7.068 3.335 21.872", "Si 6.287 1.111 21.872", "Si 3.145 5.556 21.871", "Si -0.001 0.000 23.800", "Si 6.286 4.444 23.800", "Si 7.075 6.664 23.797", "Si 0.789 2.219 23.797", "Si 7.069 0.002 23.800", "Si 3.926 4.448 23.799", "Si 3.139 2.228 23.797", "Si 9.426 6.672 23.798", "Si 3.951 7.768 25.707", "Si 7.095 3.322 25.707", "Si 6.302 7.777 25.722", "Si 9.446 3.332 25.723", "Si 6.261 1.124 25.707", "Si 3.118 5.570 25.707", "Si 3.910 1.114 25.724", "Si 10.197 5.559 25.725", "Si 3.135 2.179 27.680", "Si 9.421 6.624 27.680", "Si 7.078 6.714 27.679", "Si 0.792 2.268 27.680", "Ge 7.046 -0.019 27.652", "Ge 3.903 4.426 27.652", "Ge 0.027 0.020 27.653", "Ge 6.314 4.465 27.653", "Si 3.910 1.106 29.634", "Si 10.197 5.550 29.634", "Si 6.304 7.786 29.634", "Si 9.448 3.340 29.634", "Ge 3.934 7.807 29.676", "Ge 7.077 3.361 29.676", "Ge 6.281 1.085 29.675", "Ge 3.138 5.530 29.675", "Si -0.010 -0.020 31.660", "Si 6.276 4.426 31.659", "Ge 7.048 6.665 31.608", "Ge 0.762 2.220 31.610", "Si 7.082 0.020 31.659", "Si 3.939 4.466 31.659", "Ge 3.168 2.227 31.609", "Ge 9.454 6.671 31.609", "Si 3.911 7.775 33.597", "Si 7.055 3.330 33.596", "Ge 6.280 7.756 33.635", "Ge 9.424 3.311 33.637", "Si 6.305 1.117 33.596", "Si 3.161 5.562 33.596", "Ge 3.936 1.135 33.636", "Ge 10.222 5.581 33.636", "Si 3.133 2.206 35.616", "Si 9.420 6.652 35.617", "Si 7.083 6.686 35.616", "Si 0.796 2.240 35.617", "Ge 7.048 0.000 35.573", "Ge 3.906 4.445 35.572", "Ge 0.024 0.000 35.573", "Ge 6.311 4.446 35.573", "Si 3.911 1.108 37.553", "Si 10.198 5.553 37.553", "Si 6.305 7.785 37.554", "Si 9.449 3.340 37.554", "Ge 3.936 7.802 37.600", "Ge 7.080 3.358 37.599", "Ge 6.280 1.089 37.600", "Ge 3.137 5.533 37.599", "Si -0.010 -0.015 39.578", "Si 6.277 4.431 39.577", "Ge 7.048 6.670 39.532", "Ge 0.762 2.225 39.533", "Si 7.083 0.016 39.578", "Si 3.940 4.462 39.578", "Ge 3.167 2.223 39.532", "Ge 9.453 6.668 39.531", "Si 3.911 7.776 41.514", "Si 7.054 3.331 41.514", "Ge 6.280 7.758 41.561", "Ge 9.423 3.313 41.561", "Si 6.305 1.116 41.515", "Si 3.162 5.562 41.514", "Ge 3.937 1.135 41.560", "Ge 10.223 5.581 41.559", "Si 3.133 2.208 43.538", "Si 9.419 6.652 43.538", "Si 7.083 6.684 43.539", "Si 0.796 2.239 43.538", "Ge 7.048 0.001 43.494", "Ge 3.905 4.447 43.493", "Ge 0.024 0.000 43.492", "Ge 6.310 4.445 43.492", "Si 3.909 1.107 45.475", "Si 10.197 5.552 45.475", "Si 6.306 7.783 45.476", "Si 9.450 3.338 45.477", "Ge 3.938 7.803 45.519", "Ge 7.081 3.358 45.519", "Ge 6.278 1.091 45.519", "Ge 3.135 5.535 45.519", "Si -0.011 -0.015 47.496", "Si 6.276 4.430 47.496", "Ge 7.049 6.669 47.456", "Ge 0.761 2.224 47.457", "Si 7.082 0.015 47.495", "Si 3.939 4.460 47.495", "Ge 3.167 2.221 47.456", "Ge 9.455 6.666 47.455", "Si 3.907 7.776 49.432", "Si 7.051 3.331 49.432", "Ge 6.276 7.758 49.482", "Ge 9.419 3.314 49.483", "Si 6.309 1.114 49.433", "Si 3.166 5.559 49.433", "Ge 3.941 1.134 49.483", "Ge 10.228 5.580 49.483", "Si 3.131 2.207 51.458", "Si 9.417 6.652 51.458", "Si 7.083 6.683 51.457", "Si 0.797 2.238 51.458", "Ge 7.046 0.003 51.416", "Ge 3.902 4.449 51.417", "Ge 0.027 -0.004 51.415", "Ge 6.313 4.441 51.415", "Si 3.885 1.119 53.412", "Si 10.172 5.564 53.412", "Si 6.331 7.771 53.412", "Si 9.474 3.326 53.412", "Ge 3.956 7.799 53.439", "Ge 7.099 3.354 53.439", "Ge 6.260 1.093 53.438", "Ge 3.116 5.539 53.439"], "doped": ["Si -0.007 0.020 0.701", "Si 6.280 4.465 0.701", "Si 7.074 6.677 0.684", "Si 0.787 2.232 0.684", "Si 7.074 -0.034 0.701", "Si 3.930 4.412 0.701", "Si 3.137 2.199 0.684", "Si 9.423 6.645 0.684", "Si 3.926 7.773 2.607", "Si 7.069 3.328 2.607", "Si 6.281 7.777 2.609", "Si 9.424 3.331 2.609", "Si 6.284 1.103 2.606", "Si 3.140 5.548 2.606", "Si 3.928 1.099 2.609", "Si 10.215 5.545 2.609", "Si 3.139 2.219 4.526", "Si 9.426 6.664 4.527", "Si 7.069 6.657 4.526", "Si 0.782 2.212 4.527", "Si 7.069 -0.005 4.532", "Si 3.926 4.440 4.532", "Si -0.004 -0.010 4.532", "Si 6.282 4.435 4.532", "Si 3.925 1.104 6.449", "Si 10.211 5.549 6.450", "Si 6.283 7.771 6.450", "Si 9.426 3.326 6.450", "Si 3.926 7.771 6.454", "Si 7.069 3.325 6.454", "Si 6.282 1.104 6.454", "Si 3.138 5.550 6.454", "Si -0.005 -0.007 8.376", "Si 6.282 4.439 8.376", "Si 7.068 6.660 8.374", "Si 0.781 2.215 8.374", "Si 7.068 -0.009 8.376", "Si 3.925 4.437 8.376", "Si 3.138 2.215 8.373", "Si 9.425 6.660 8.374", "Si 3.924 7.771 10.298", "Si 7.067 3.326 10.298", "Si 6.281 7.772 10.298", "Si 9.424 3.327 10.298", "Si 6.281 1.104 10.298", "Si 3.138 5.549 10.298", "Si 3.924 1.103 10.297", "Si 10.211 5.549 10.298", "Si 3.137 2.215 12.219", "Si 9.424 6.661 12.221", "Si 7.067 6.660 12.221", "Si 0.780 2.215 12.221", "Si 7.067 -0.008 12.221", "Si 3.924 4.437 12.221", "Si -0.006 -0.007 12.221", "Si 6.281 4.438 12.221", "Si 3.923 1.103 14.142", "Si 10.210 5.549 14.145", "Si 6.280 7.772 14.144", "Si 9.423 3.327 14.144", "Si 3.923 7.772 14.144", "Si 7.066 3.326 14.144", "Si 6.280 1.104 14.144", "Si 3.137 5.550 14.144", "Si -0.007 -0.007 16.067", "Si 6.279 4.438 16.067", "Si 7.066 6.660 16.068", "Si 0.779 2.215 16.067", "Si 7.066 -0.008 16.067", "Si 3.922 4.438 16.067", "Si 3.136 2.216 16.064", "Si 9.423 6.661 16.068", "Si 3.923 7.772 17.990", "Si 7.066 3.326 17.990", "Si 6.280 7.772 17.992", "Si 9.423 3.327 17.991", "Si 6.279 1.104 17.990", "Si 3.135 5.550 17.990", "Si 3.922 1.103 17.985", "Si 10.208 5.549 17.993", "Si 3.136 2.215 19.906", "Si 9.421 6.662 19.917", "Si 7.064 6.660 19.917", "Si 0.778 2.216 19.915", "Si 7.066 -0.008 19.913", "Si 3.922 4.437 19.911", "Si -0.007 -0.006 19.912", "Si 6.278 4.438 19.912", "Si 3.924 1.103 21.825", "Si 10.211 5.548 21.839", "Si 6.277 7.773 21.842", "Si 9.418 3.329 21.839", "Si 3.920 7.773 21.837", "Si 7.061 3.326 21.836", "Si 6.281 1.103 21.836", "Si 3.136 5.551 21.834", "Si -0.006 0.000 23.760", "Si 6.271 4.438 23.759", "Si 7.070 6.654 23.762", "Si 0.783 2.217 23.758", "Si 7.063 -0.010 23.764", "Si 3.914 4.440 23.761", "Si 3.135 2.216 23.738", "Si 9.420 6.662 23.761", "Si 3.956 7.769 25.661", "Si 7.075 3.303 25.658", "Si 6.304 7.767 25.691", "Si 9.418 3.330 25.678", "Si 6.253 1.103 25.676", "Si 3.115 5.580 25.666", "Si 3.899 1.112 25.662", "Si 10.193 5.551 25.690", "Si 3.109 2.191 27.585", "Si 9.418 6.613 27.650", "Si 7.069 6.678 27.648", "Si 0.776 2.275 27.626", "Ge 7.058 -0.027 27.632", "Ge 3.889 4.431 27.607", "Ge 0.044 0.007 27.620", "Ge 6.308 4.426 27.618", "Al 3.889 1.114 29.603", "Si 10.190 5.547 29.613", "Si 6.305 7.701 29.614", "Si 9.463 3.326 29.615", "Ge 3.937 7.790 29.655", "Ge 7.084 3.343 29.657", "Ge 6.320 1.054 29.666", "Ge 3.134 5.504 29.657", "Si 0.020 -0.031 31.655", "Si 6.272 4.388 31.657", "Ge 7.045 6.629 31.601", "Ge 0.767 2.226 31.615", "Si 7.112 0.017 31.648", "Si 3.928 4.473 31.672", "Ge 3.174 2.235 31.636", "Ge 9.459 6.667 31.597", "Si 3.928 7.780 33.604", "Si 7.045 3.312 33.604", "Ge 6.295 7.752 33.625", "Ge 9.410 3.309 33.635", "Si 6.306 1.099 33.592", "Si 3.167 5.577 33.602", "Ge 3.933 1.144 33.647", "Ge 10.226 5.575 33.626", "Si 3.137 2.197 35.633", "Si 9.424 6.641 35.612", "Si 7.089 6.682 35.610", "Si 0.799 2.243 35.615", "Ge 7.052 -0.012 35.570", "Ge 3.903 4.440 35.572", "Ge 0.028 0.006 35.574", "Ge 6.307 4.446 35.572", "Si 3.913 1.102 37.565", "Si 10.200 5.547 37.553", "Si 6.310 7.779 37.550", "Si 9.450 3.336 37.554", "Ge 3.941 7.798 37.595", "Ge 7.081 3.352 37.595", "Ge 6.281 1.083 37.594", "Ge 3.137 5.531 37.598", "Si -0.007 -0.022 39.575", "Si 6.278 4.422 39.574", "Ge 7.050 6.661 39.528", "Ge 0.764 2.217 39.530", "Si 7.086 0.012 39.573", "Si 3.942 4.458 39.575", "Ge 3.169 2.219 39.539", "Ge 9.455 6.665 39.529", "Si 3.912 7.770 41.511", "Si 7.055 3.324 41.511", "Ge 6.280 7.751 41.554", "Ge 9.423 3.307 41.555", "Si 6.307 1.110 41.511", "Si 3.164 5.556 41.511", "Ge 3.939 1.128 41.560", "Ge 10.225 5.574 41.554", "Si 3.134 2.201 43.536", "Si 9.420 6.646 43.532", "Si 7.084 6.679 43.532", "Si 0.797 2.234 43.533", "Ge 7.050 -0.007 43.488", "Ge 3.906 4.439 43.488", "Ge 0.025 -0.005 43.488", "Ge 6.311 4.440 43.488", "Si 3.910 1.101 45.472", "Si 10.196 5.547 45.469", "Si 6.307 7.777 45.469", "Si 9.450 3.332 45.470", "Ge 3.939 7.796 45.512", "Ge 7.082 3.350 45.512", "Ge 6.278 1.083 45.511", "Ge 3.134 5.529 45.512", "Si -0.011 -0.022 47.487", "Si 6.276 4.423 47.487", "Ge 7.048 6.662 47.448", "Ge 0.762 2.217 47.449", "Si 7.083 0.010 47.487", "Si 3.940 4.455 47.487", "Ge 3.167 2.217 47.450", "Ge 9.454 6.662 47.448", "Si 3.906 7.770 49.423", "Si 7.049 3.325 49.423", "Ge 6.274 7.752 49.472", "Ge 9.417 3.307 49.473", "Si 6.308 1.108 49.423", "Si 3.165 5.554 49.423", "Ge 3.940 1.126 49.473", "Ge 10.227 5.571 49.472", "Si 3.130 2.201 51.446", "Si 9.416 6.646 51.446", "Si 7.083 6.677 51.446", "Si 0.796 2.232 51.446", "Ge 7.044 -0.004 51.405", "Ge 3.901 4.442 51.405", "Ge 0.025 -0.009 51.405", "Ge 6.312 4.436 51.405", "Si 3.883 1.112 53.399", "Si 10.170 5.557 53.399", "Si 6.329 7.765 53.399", "Si 9.472 3.320 53.399", "Ge 3.955 7.791 53.426", "Ge 7.098 3.346 53.426", "Ge 6.257 1.086 53.425", "Ge 3.114 5.532 53.425"]}, "run_times": ["r²SCAN relaxation in our DFT code, 26 runs (224 atoms): 163 to 1,164 s each on 16 vCPUs (AMD EPYC, Intel Xeon).", "search of the dopant's sites with the learned potential PET-MAD (224 atoms): 528 s on 16 vCPUs (Intel Xeon).", "r²SCAN single point in our DFT code, 12 runs (2 to 224 atoms): 4 to 110 s each on 16 vCPUs (AMD EPYC).", "r²SCAN single point in our DFT code, 25 runs (224 to 448 atoms): 211 to 593 s each on 32 vCPUs (AMD EPYC).", "HSE06 single point in our DFT code, 10 runs (224 atoms): 129 to 182 s each on 32 vCPUs (AMD EPYC).", "HSE06 single point in our DFT code, 2 runs (2 to 8 atoms): 7 to 15 s each on 16 vCPUs (AMD EPYC).", "r²SCAN relaxation in our DFT code, 4 runs (448 atoms): 225 to 390 s each on 32 vCPUs (AMD EPYC).", "r²SCAN band edges of a bulk crystal in our DFT code, 4 runs (2 to 8 atoms): 4 to 18 s each on 16 vCPUs (AMD EPYC).", "HSE06 band edges of a bulk crystal in our DFT code, 2 runs (2 to 8 atoms): 6 to 24 s each on 16 vCPUs (AMD EPYC)."]}